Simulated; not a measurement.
{"formula": "CrMn2Fe", "space_group": "P4/mmm", "property": "plasma frequency and Fermi velocity", "method": {"name": "r²SCAN", "program": "The DFT code and BoltzTraP2 26.3.1", "known_error": "In our tests on 28 metals, its plasma frequencies missed the measured ones by 13% in the median and were mostly too high, most of all in the magnets Fe and FeSn, at 1.7 and 2.6 times the measured."}, "notes": ["BoltzTraP2 interpolated the bands from 360 irreducible k-points. The sums over the Fermi surface are at 300 K, without spin–orbit coupling. The plasma frequency is Drude's, unscreened. All electrons are taken to have one mean free path λ, which isn't calculated. Correlations that make electrons heavier are left out.", "These are the figures of the magnetic order that is given, and can change much with that order.", "The remaining notes are on the crystal's structure and ground state.", "r²SCAN puts the magnetic metals Cr, Fe and Co too low in energy beside many of their compounds, so one that has been made can seem unstable, most of all where that element is among its competing phases.", "r²SCAN can give a metal moments that are too large, or that the real one lacks, and can choose the wrong order.", "r²SCAN's large moments on Mn made several metals' volumes over 5% too large in our tests."], "structure": {"cell": {"a": 4.098, "c": 2.966}, "sites": [["Cr", "1a", 0, 0, 0], ["Mn", "2e", 0, 0.5, 0.5], ["Fe", "1c", 0.5, 0.5, 0]], "relaxed_in": "r²SCAN", "starting_structure": "a calculated one from the Alexandria database"}, "values": {"plasma_frequency_eV": 3.52, "rms_fermi_velocity_1e5_m_per_s": 3.51, "resistivity_times_mean_free_path_1e-16_ohm_m2": 14.7, "lowest_plasma_frequency_eV": 3.08, "highest_plasma_frequency_eV": 4.27, "resistivity_times_mean_free_path_along_best_axis_1e-16_ohm_m2": 10.7, "resistivity_times_mean_free_path_along_worst_axis_1e-16_ohm_m2": 18.0, "spin_polarisation_of_current_percent": 94}, "ground_state": {"method": "r²SCAN", "program": "dft", "energy_above_hull_meV_per_atom": 52, "magnetic_order": "ferrimagnetic"}, "notes_on_the_results": {"notes": ["The plasma frequency is 3.08 eV in the ab plane and 4.27 along c, with a root mean square of 3.52.", "The resistivity times λ is 18.0 × 10⁻¹⁶ Ω m² in the ab plane and 10.7 along c, with a harmonic mean of 14.7.", "The mean plasma frequency is 3.47 eV for the majority spin and 0.59 eV for the minority spin, which add in squares. In these sums the two spins have 0.46 and 0.02 states per eV and atom, with root-mean-square velocities of 3.52 and 3.30 × 10⁵ m/s. With one relaxation time, the current's spin polarisation is 94%, in favour of the majority spin."]}, "run_times": {"this_property": ["r²SCAN single point with band energies, 3 runs (4 atoms, 4,312 k-points, spin-polarised): from 14 s (bands at 150 k-points) to 15 s (bands at 320 k-points) on 16 vCPUs (AMD EPYC), summing to 44 s.", "BoltzTraP2, band interpolation and Boltzmann transport, 2 runs (4 atoms, 11 bands): 5 s (150 irreducible k-points) and 7 s (360 irreducible k-points) on 4 vCPUs (AMD EPYC).", "Together these used 13 vCPU-minutes."]}}